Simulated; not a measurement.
{"formula": "LaFe2GeP", "space_group": "I4mm", "property": "magnetic moments under pressure", "method": {"name": "r²SCAN, from cells of slightly less and more volume with the shape and atoms relaxed, at 0 K", "program": "dft", "known_error": "In our tests of r²SCAN on three strongly magnetic metals, the net moment's fall with pressure was within 12% of the measured one in two of them, but three times too small in YFe₂, and in 29 crystals whose d ln m/d ln V was 1 or more, another meta-GGA found no magnetic order in half, and typically differed by a factor of two in the rest."}, "notes": ["The remaining notes are on the crystal's structure and ground state.", "r²SCAN puts the magnetic metals Cr, Fe and Co too low in energy beside many of their compounds, so one that has been made can seem unstable, most of all where that element is among its competing phases.", "r²SCAN can give a metal moments that are too large, or that the real one lacks, and can choose the wrong order."], "caution": "The crystal's structure or ground state is in some doubt; see the notes after the results.", "values": {"log_moment_slope_with_log_volume": 1.0, "hydrostatic_bulk_modulus_GPa": 81.6}, "structure": {"cell": {"a": 4.027, "c": 10.695}, "sites": [["La", "2a", 0, 0, 0], ["Fe", "4b", 0, 0.5, 0.2374], ["Ge", "2a", 0, 0, 0.3619], ["P", "2a", 0, 0, 0.6341]], "relaxed_in": "r²SCAN", "starting_structure": "a calculated one, made by putting other elements into a structure from the Materials Project or the Crystallography Open Database and relaxing it with the learned potential PET-OMat"}, "ground_state": {"method": "r²SCAN", "program": "dft", "energy_above_hull_meV_per_atom": 110, "magnetic_order": "antiferromagnetic"}, "notes_on_the_results": {"notes": ["With 2% less and more volume (steps of 0.02 in ln V), and the shape and atoms relaxed, in the same magnetic order, the pressure changes by +1.74 and −1.52 GPa, which is a bulk modulus of 81.6 GPa. Each 1% of volume changes a by 0.13% and c by 0.73%.", "The integral of the spin density's size, which is 1.13 μB per atom, changes by −2.02% when squeezed and by +1.97% when stretched, so d ln m/d ln V is 1.00.", "The remaining notes are on the crystal's structure and ground state.", "In its magnetic order, a distortion strains the crystal by up to 1.4%, which is averaged out in the structure that is given."]}, "run_times": {"this_property": ["r²SCAN relaxation in a fixed cell, 8 runs (10 atoms, 560 k-points, spin-polarised): from 26 s (2 steps) to 52 s (4 steps) on 16 vCPUs (AMD EPYC), summing to 4.6 min."]}}